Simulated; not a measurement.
{"formula": "BaSr7Cu4Co4O24", "space_group": "Cm", "property": "relaxed structure and formation energy", "method": {"name": "r²SCAN+U (U = 2.3 eV on Co)", "program": "dft", "known_error": "On oxides and halides with a U in our tests, it missed measured formation enthalpies by 0.03 eV per atom and volumes by 1% on average. Its competing phases and elements may have used any of our builds. Put on one zero, their energies agreed within 0.13 meV per atom in nine of ten, but about one magnetic run in fifty ended in another state."}, "notes": ["A learned potential took the relaxation's first steps, and DFT finished it. No distortion of lower symmetry was looked for, except any that an order of spins or orbitals brings, so the crystal may be unstable against one.", "The hull is built from a list of measured and predicted phases of these elements, in the same method. Most of those were relaxed by a learned potential and then loosely by DFT, which in a few left the potential's cell as it was.", "The energies of the metals with a U, and of O₂, F₂ and Cl₂, each have a shift that is fitted to measured formation enthalpies.", "The states at the Fermi level are averaged over about 0.1 eV.", "A label such as Sr1 counts that element's sites, in the structure's order.", "r²SCAN+U can choose the wrong magnetic order, or give one to a crystal that really has none.", "With a U, an order of the d orbitals can distort a crystal far more than it really does."], "caution": "Some of these results are doubtful; see the notes after them.", "values": {"formation_energy_eV_per_atom": -1.729, "energy_above_hull_meV_per_atom": 118, "band_gap_eV": 0.0, "states_at_fermi_level_per_eV_per_atom": 0.47, "unenhanced_sommerfeld_coefficient_mJ_per_K2_per_mol_of_atoms": 1.1, "density_g_per_cm3": 5.93, "volume_Å3_per_atom": 11.37, "magnetic_order": "ferrimagnetic", "kind_of_order_is_decided_in_this_method": true, "net_moment_μB_per_formula_unit": 11.9, "dimensions_of_bonding": 3, "is_polar": true, "nearest_neighbours_Å": {"Co–O": 1.83, "Cu–O": 1.9, "Sr–O": 2.63, "Ba–O": 2.76}, "neighbours": {"Ba": "12 O (2 at 2.76, 5 at 2.77 and 5 at 2.78 Å) [BaO₁₂ cuboctahedron]", "Sr1, Sr2, Sr3, Sr4 and Sr5": "12 O at 2.63 to 2.78 Å [SrO₁₂ cuboctahedron]", "Cu1 and Cu2": "6 O at 1.90 to 1.94 Å [CuO₆ octahedron]", "Cu3": "6 O at 1.91 to 2.00 Å [CuO₆ octahedron]", "Co1, Co2 and Co3": "6 O at 1.83 to 1.99 Å [CoO₆ octahedron]", "O1 and O12": "2 Cu at 1.90 to 1.93 Å (179° apart) and 4 Sr at 2.68 to 2.72 Å", "O2 and O5": "2 Cu at 1.91 to 1.94 Å (176° apart), 3 Sr at 2.63 to 2.70 Å and 1 Ba at 2.76 to 2.77 Å", "O3 and O9": "2 Co at 1.89 to 1.99 Å (179° apart), 3 Sr at 2.69 to 2.75 Å and 1 Ba at 2.77 to 2.78 Å", "O4 and O7": "2 Co at 1.87 to 1.97 Å (180° apart) and 4 Sr at 2.72 to 2.78 Å", "O6, O11 and O14": "1 Co at 1.83 to 1.92 Å, 1 Cu at 1.92 to 1.98 Å (Co–O–Cu 179 to 180°) and 4 Sr at 2.69 to 2.74 Å", "O8, O10 and O13": "1 Cu at 1.93 to 2.00 Å, 1 Co at 1.84 to 1.94 Å (Cu–O–Co 177 to 178°), 3 Sr at 2.65 to 2.74 Å and 1 Ba at 2.77 to 2.78 Å"}, "shortest_distances_of_other_pairs_Å": {"Sr–Cu": 3.3, "Ba–Cu": 3.32, "Sr–Co": 3.32, "Ba–Co": 3.35, "Sr–Sr": 3.81, "Ba–Sr": 3.81, "Co–Co": 3.81, "Cu–Co": 3.81, "Cu–Cu": 3.82}, "lowest_mixture_of_other_formulas": [{"formula": "SrCu2O4", "space_group": "I4_1/a", "share_of_atoms": 0.35, "formation_energy_eV_per_atom": -1.552, "structure_is_by_analogy": true}, {"formula": "SrO2", "space_group": "C2/c", "share_of_atoms": 0.211, "formation_energy_eV_per_atom": -2.196, "structure_is_from": "OQMD"}, {"formula": "Sr6Co5O15", "space_group": "R3", "share_of_atoms": 0.177, "formation_energy_eV_per_atom": -2.112, "structure_is_from": "the Materials Project"}, {"formula": "SrCo3O6", "space_group": "C2", "share_of_atoms": 0.136, "formation_energy_eV_per_atom": -1.619, "structure_is_by_analogy": true}, {"formula": "BaCoO3", "space_group": "P6_3/mmc", "share_of_atoms": 0.125, "formation_energy_eV_per_atom": -1.956, "structure_is_from": "the Materials Project"}], "energy_above_that_mixture_meV_per_atom": 118}, "structure": {"cell": {"a": 10.911, "b": 10.903, "c": 7.646, "beta": 90.01}, "sites": [["Ba", "2a", 0, 0, 0], ["Sr", "2a", 0.0008, 0, 0.502], ["Sr", "2a", 0.4962, 0, 0.0006], ["Sr", "2a", 0.4957, 0, 0.5025], ["Sr", "4b", 0.2484, 0.248, 0.5023], ["Sr", "4b", 0.2485, 0.2478, 0.0001], ["Cu", "2a", 0.2486, 0, 0.2518], ["Cu", "2a", 0.2489, 0, 0.7508], ["Cu", "4b", 0.4981, 0.2496, 0.7509], ["Co", "2a", 0.7469, 0, 0.2525], ["Co", "2a", 0.7468, 0, 0.7507], ["Co", "4b", 0.498, 0.2491, 0.2525], ["O", "2a", 0.25, 0, 0.5017], ["O", "2a", 0.2542, 0, 0.0009], ["O", "2a", 0.745, 0, 0.0014], ["O", "2a", 0.7462, 0, 0.5019], ["O", "4b", 0.1255, 0.1285, 0.745], ["O", "4b", 0.1246, 0.3762, 0.7511], ["O", "4b", 0.1252, 0.379, 0.2523], ["O", "4b", 0.1269, 0.1281, 0.2561], ["O", "4b", 0.3684, 0.3769, 0.2552], ["O", "4b", 0.3687, 0.3736, 0.7456], ["O", "4b", 0.3734, 0.1241, 0.2526], ["O", "4b", 0.3751, 0.1246, 0.7501], ["O", "4b", 0.498, 0.2463, 0.0118], ["O", "4b", 0.4979, 0.2491, 0.4916]], "relaxed_in": "r²SCAN+U (U = 2.3 eV on Co)", "before_relaxation": {"source": "a calculated one from the Materials Project", "space_group": "R3m", "cell": {"a": 11.024, "c": 13.474}, "sites": [["Ba", "3a", 0, 0, 0], ["Sr", "3a", 0, 0, 0.4972], ["Sr", "9b", 0.1654, 0.8346, 0.3319], ["Sr", "9b", 0.168, 0.832, 0.8331], ["Cu", "3a", 0, 0, 0.2493], ["Cu", "9b", 0.1669, 0.8331, 0.0824], ["Co", "3a", 0, 0, 0.7478], ["Co", "9b", 0.1663, 0.8337, 0.5818], ["O", "9b", 0.0815, 0.9185, 0.6667], ["O", "9b", 0.0858, 0.9142, 0.1695], ["O", "9b", 0.2501, 0.7499, 0.0004], ["O", "9b", 0.25, 0.75, 0.4941], ["O", "18c", 0.0023, 0.2509, 0.5008], ["O", "18c", 0.0786, 0.4092, 0.6639]]}}, "notes_on_the_results": {"notes": ["The crystal's structure is within 0.1 Å of space group R3m.", "The crystal's relaxation began in space group R3m with 40 atoms in the primitive cell, and didn't keep that symmetry.", "Through its 12 O, Ba shares faces with 6 Sr, 4 Cu and 4 Co, and corners with 12 Sr. Through their 12 O, Sr1 and Sr5 each share faces with 2 Ba, 4 Sr, 4 Cu and 4 Co, and corners with 12 Sr. Through their 12 O, Sr2 and Sr4 each share faces with 6 Sr, 4 Cu and 4 Co, and corners with 4 Ba and 8 Sr. Through its 12 O, Sr3 shares faces with 6 Sr, 4 Cu and 4 Co, and corners with 12 Sr. Through their 6 O, Cu1 and Cu3 each share faces with 1 Ba and 7 Sr, and corners with 2 Cu (Cu–O–Cu 176 to 179°) and 4 Co. Through its 6 O, Cu2 shares faces with 1 Ba and 7 Sr, and corners with 6 Cu (Cu–O–Cu 176 to 179°). Through its 6 O, Co1 shares faces with 1 Ba and 7 Sr, and corners with 6 Co (Co–O–Co 179 to 180°). Through their 6 O, Co2 and Co3 each share faces with 1 Ba and 7 Sr, and corners with 4 Cu and 2 Co (Co–O–Co 179 to 180°).", "The formation energy is relative to bcc Ba, fcc Sr (ferromagnetic in r²SCAN, unlike the real metal; the moments lower that metal by about 8 meV per Sr atom), fcc Cu, Co's fitted energy and O₂'s fitted energy.", "The SrO₂ in the mixture lies 9 meV per atom below a measured form, which is in space group I4/mmm (COD 1010114).", "No other structure of this formula was found to lie lower.", "Occupations of the d shells' natural orbitals, out of 1 for each spin, with U = 2.3 eV on Co: Co1, majority 1.00 × 3, 0.83, 0.82 and minority 0.99, 0.39, 0.37, 0.32, 0.25; Co3, majority 1.00 × 3, 0.88, 0.82 and minority 0.99, 0.50, 0.27 × 2, 0.25; Co2, majority 1.00 × 3, 0.85, 0.84 and minority 0.98, 0.48, 0.37, 0.24, 0.21.", "The electrons with a U may settle in several states, and this is the lowest that a search found in this cell. The orbitals with a U have less symmetry than the starting structure, and the atoms were free to follow.", "The crystal comes out as a metal with its U, which suits insulators: a U favours moments, and an order of charges or orbitals that would open a gap can be missed."]}, "run_times": {"relaxation_and_ground_state": ["The learned potential PET-OMat, first guess at the structure, which DFT may not use (40 atoms): 12 s on 4 vCPUs (AMD EPYC).", "r²SCAN+U single point, 38 runs: from 23 s (40 atoms, 3×3×3 k-mesh, spin-polarised) to 5.2 min (80 atoms, 100 k-points, spin-polarised) on 16 vCPUs (AMD EPYC), summing to 54 min.", "r²SCAN+U search for the lowest filling of the orbitals, 2 runs (40 atoms, spin-polarised, light settings): 14 min (8 k-points) and 15 min (2×2×2 k-mesh) on 16 vCPUs (AMD EPYC).", "r²SCAN+U search for the lowest filling of the orbitals (40 atoms, 8 k-points, spin-polarised, light settings): 95 s on 4 vCPUs (AMD EPYC).", "r²SCAN+U relaxation, 7 runs (spin-polarised): from 4.0 min (80 atoms, 48 k-points, 6 steps) to 16 min (40 atoms, 200 k-points, 10 steps) on 16 vCPUs (AMD EPYC), summing to 69 min.", "r²SCAN+U single point, 3 runs (40 atoms, 54 k-points, spin-polarised, light settings): 2.5 to 3.0 min each on 16 vCPUs (AMD EPYC), summing to 8.3 min.", "r²SCAN+U single point with band energies (40 atoms, 200 k-points, bands at 131 k-points, spin-polarised): 5.8 min on 16 vCPUs (AMD EPYC).", "Together these used 44 vCPU-hours."]}}